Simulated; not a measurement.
{"formula": "Y5SiS4", "space_group": "I4/m", "property": "Bader charges", "method": {"name": "r²SCAN, with Bader's analysis of the density", "program": "our DFT code", "known_error": "In our tests on over 100 crystals, our DFT code's and VASP's mean charges of an element differed by 0.01 e in the median, and by about 0.3 e at most, in perchlorates, where our DFT code's match a calculation with all the electrons."}, "notes": ["A Bader charge is not an oxidation state: in a salt it's usually smaller, and in an alloy it also counts how the atoms share the space.", "Our own script averages the atoms' charges, and gives any maximum of the density on a bond between two like atoms of a non-metal or metalloid to those atoms.", "Electrons between the atoms, as in an electride, count as an atom's unless the density has a maximum there."], "structure": {"cell": {"a": 8.865, "c": 5.599}, "sites": [["Y", "2a", 0, 0, 0], ["Y", "8h", 0.2032, 0.4014, 0], ["Si", "2b", 0, 0, 0.5], ["S", "8h", 0.0997, 0.6976, 0]], "relaxed_in": "r²SCAN", "starting_structure": "a calculated one from the Alexandria database"}, "values": {"mean_charges_e": {"Y": 1.75, "Si": -2.21, "S": -1.64}, "mean_basin_volumes_Å3": {"Y": 15.4, "Si": 32.4, "S": 27.6}}, "ground_state": {"method": "r²SCAN", "program": "our DFT code", "energy_above_hull_meV_per_atom": 0, "magnetic_order": "none"}, "run_times": {"this_property": ["Our DFT code, r²SCAN single point with Bader charges (10 atoms, 384 k-points): 21 s on 4 vCPUs (AMD EPYC)."]}}